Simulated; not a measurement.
{"material": "amorphous Ge₃₅As₃₀S₃₅", "nominal_atomic_percent": {"As": 30.0, "Ge": 35.0, "S": 35.0}, "how_its_cells_were_made": "A learned potential (a NEP) cooled 6 melts of about 100 atoms (starting temperature 1200 K) at 0.7 K/ps, under 0.3 GPa, and another, PET-MAD, annealed them. VASP, in r²SCAN+rVV10 without spin, then relaxed each glass's atoms and volume at 0 K. The melts were cooled under a load, which was chosen to bring six trial glasses near their measured densities. So fast a quench leaves more disorder than a real glass has, and the composition may really crystallise or unmix.", "cell": "Number 3 of 6. One cell's values scatter about the glass's.", "atoms_in_the_cell": {"As": 30, "Ge": 35, "S": 35}, "structure": {"method": "A learned potential's quench, last relaxed in r²SCAN+rVV10 by our DFT code.", "cubic_cell_side_angstrom": 13.482, "positions_angstrom": {"As": [[7.04, 8.76, 7.22], [1.17, 12.84, 7.88], [6.46, 11.85, 9.62], [3.88, 6.25, 0.24], [2.73, 3.35, 13.01], [13.14, 9.3, 7.48], [0.84, 11.0, 6.25], [7.25, 12.62, 6.62], [6.48, 10.04, 11.23], [0.45, 7.43, 1.83], [3.02, 10.16, 5.47], [2.39, 12.79, 13.22], [4.39, 10.14, 12.49], [11.15, 12.37, 7.37], [9.85, 11.14, 3.7], [10.56, 6.37, 4.08], [0.13, 1.13, 2.01], [4.25, 7.06, 9.69], [2.6, 11.31, 11.26], [2.59, 7.7, 5.53], [10.3, 0.98, 4.64], [9.58, 5.7, 12.27], [10.95, 5.62, 6.54], [0.68, 0.97, 6.0], [0.2, 7.47, 5.95], [12.22, 13.06, 5.22], [8.67, 7.24, 2.47], [5.78, 10.84, 7.45], [4.8, 7.52, 2.16], [4.09, 2.15, 1.2]], "Ge": [[13.16, 2.8, 7.39], [10.82, 2.22, 6.74], [10.04, 2.4, 0.54], [2.43, 1.27, 11.85], [6.72, 4.7, 10.54], [5.24, 5.41, 3.43], [12.78, 2.72, 11.87], [13.01, 9.6, 12.5], [0.39, 4.97, 2.19], [9.27, 11.29, 6.17], [5.99, 5.38, 12.83], [11.37, 1.97, 2.66], [6.09, 12.55, 1.06], [4.15, 12.66, 9.9], [10.37, 11.69, 11.18], [12.9, 5.75, 10.16], [13.29, 12.79, 13.43], [0.54, 3.1, 0.56], [3.72, 3.54, 3.17], [4.62, 2.03, 4.91], [4.07, 5.16, 7.03], [11.77, 4.35, 3.31], [7.76, 2.06, 13.08], [5.69, 1.88, 7.82], [3.61, 7.91, 11.95], [9.31, 10.02, 0.2], [6.48, 8.12, 9.57], [6.3, 12.5, 4.39], [6.17, 3.43, 0.79], [12.49, 7.96, 3.84], [11.16, 7.79, 12.03], [1.16, 8.15, 9.1], [1.22, 8.1, 11.59], [2.51, 8.04, 3.1], [7.95, 9.61, 3.22]], "S": [[8.04, 2.91, 10.94], [7.08, 4.26, 2.67], [4.2, 13.35, 4.33], [3.57, 2.65, 6.83], [5.94, 10.26, 4.01], [1.07, 5.86, 8.7], [11.6, 3.99, 10.4], [9.97, 0.67, 8.17], [9.21, 9.38, 7.41], [7.97, 6.39, 9.73], [4.31, 1.27, 10.67], [0.03, 10.55, 0.93], [7.21, 13.44, 12.68], [12.61, 11.03, 10.84], [9.46, 9.34, 11.53], [10.34, 8.38, 1.44], [9.45, 4.07, 6.99], [11.05, 1.37, 12.28], [0.67, 1.65, 10.46], [5.32, 4.06, 8.92], [7.73, 6.79, 13.23], [12.63, 4.39, 5.54], [10.36, 11.9, 0.12], [1.72, 4.21, 3.89], [11.75, 10.0, 4.33], [2.41, 10.28, 3.24], [5.81, 5.83, 5.54], [7.5, 13.38, 2.73], [11.53, 7.45, 9.78], [6.67, 2.29, 5.65], [10.5, 4.66, 0.61], [7.27, 10.07, 1.03], [0.3, 6.1, 12.17], [3.43, 12.92, 7.77], [3.28, 8.83, 8.64]]}}, "density": {"method": "The volume that VASP's r²SCAN+rVV10 gave after the learned potential's quench.", "known_error": "It was about 4% under the measured density in 32 chalcogenide glasses and films.", "g_per_cm3": 4.01}, "thermal_conductivity": {"method": "Calculated by the harmonic theory of Allen and Feldman, in r²SCAN+rVV10 without spin, by our plane-wave PAW DFT code. That relaxed the cell's atoms again at its volume, to 0.003 eV/Å, and found its force constants by perturbation theory, at 300 eV and Γ. They were interpolated to 4×4×4 wavevectors. The long-ranged forces of the Born charges are left out in this cell, where the filled and empty levels at that k-point, which may be a defect's, lie within 0.5 eV, and the levels there are smeared by 0.05 eV. A mode's diffusivity sums its couplings to the others by the heat flux, and we gave that sum's delta function a Gaussian's standard deviation of 0.57 meV, which is four spacings of the lower half of the modes. The modes have Bose–Einstein statistics, and the structure is frozen at every temperature. Anharmonicity, the long free paths of sound waves, any electrons' heat and a film's interfaces are left out.", "known_error": "It usually reads low, and it failed its check on changes. For about 35 chalcogenide glasses and films at room temperature, it gave a median of about 0.75 of the measured value, and 0.6 to 1.15 for eight in ten. Most bulk selenides read about 0.7, as did Ge₂Sb₂Te₅, the best-measured film, while one laboratory's films and two Te-rich glasses mostly read high. It followed the changes among bulk Ge–Ga–Se glasses, but among like tellurides it did worse than assuming none. Other temperatures are unchecked, and many such glasses soften or crystallise below 600 K.", "at_300_k_w_per_m_k": 0.209, "along_x_y_and_z_at_300_k_w_per_m_k": [0.203, 0.224, 0.2], "by_temperature_w_per_m_k": {"100 K": 0.178, "150 K": 0.195, "200 K": 0.203, "250 K": 0.206, "300 K": 0.209, "400 K": 0.211, "500 K": 0.212, "600 K": 0.213}}, "run_times": ["r²SCAN+rVV10 relaxation, perturbation theory and Allen–Feldman sums in our DFT code (100 atoms): 774 s on 16 vCPUs (AMD EPYC)."]}